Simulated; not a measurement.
{"formula": "TiVCr", "space_group": "Amm2", "property": "altermagnetism and spin splitting", "method": {"name": "r²SCAN", "program": "dft", "known_error": "Its classing of a given order agreed with a second analysis for all 137 antiferromagnets in our tests, so it is as sure as the calculated order and structure."}, "notes": ["The remaining notes are on the crystal's structure and ground state.", "r²SCAN puts the magnetic metals Cr, Fe and Co too low in energy beside many of their compounds, so one that has been made can seem unstable, most of all where that element is among its competing phases."], "caution": "The crystal's structure or ground state is in some doubt; see the notes after the results.", "structure": {"cell": {"a": 7.729, "b": 5.001, "c": 8.739}, "sites": [["Ti", "4c", 0.1927, 0, 0], ["Ti", "4c", 0.3162, 0, 0.3324], ["V", "2a", 0, 0, 0.4974], ["V", "2b", 0.5, 0, 0.836], ["V", "4d", 0, 0.2473, 0.2499], ["Cr", "4c", 0.256, 0, 0.6633], ["Cr", "4e", 0.5, 0.2443, 0.0802]], "relaxed_in": "r²SCAN", "starting_structure": "a guess, made by putting other elements into another crystal's structure, and relaxing or resizing it with learned potentials"}, "values": {"is_altermagnet": false, "largest_spin_moment_within_a_sphere_μB": 0.99}, "ground_state": {"method": "r²SCAN", "program": "dft", "energy_above_hull_meV_per_atom": 83, "magnetic_order": "antiferromagnetic", "kind_of_order_is_decided_in_this_method": false}, "notes_on_the_results": {"notes": ["In the calculated order, spins are opposed in all of the Cr1–Cr2 pairs at 2.39 Å and in all of the Cr2–Cr2 pairs at 2.44 Å. An element's sites are numbered as they come in the structure. The real crystal's pattern can be another.", "It isn't an altermagnet, since a translation takes one spin's atoms to the other's, which makes the two spins' bands the same at every k-point. None of the orders that were searched is one.", "The remaining notes are on the crystal's structure and ground state.", "The magnetic order is undecided, since the lowest states are too close to rank with confidence. DFT often gives a metal weak moments that the real one lacks, so this one's may not be real."]}}